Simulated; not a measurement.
{"formula": "Fr2SnAt2Cl2", "space_group": "I4/mmm", "property": "electric field gradients and quadrupole couplings", "method": {"name": "r²SCAN+rVV10", "program": "dft", "known_error": "In our tests on 74 crystals, 83 quadrupole couplings of various elements lay typically 10% from the measured ones, and within 25% four times in five, though small ones can be far off."}, "notes": ["The gradients are for atoms at rest. Vzz is the tensor's principal value of largest size. A coupling is the size of eQVzz/h, for the isotope's tabulated quadrupole moment Q (Stone, IAEA, INDC(NDS)-0833, 2021).", "Spin–orbit coupling is left out, which can move the gradients at and beside Sn and At. In our tests it moved some heavy elements' by next to nothing, and Bi's in Bi₂Se₃ by over half.", "We haven't compared a gradient at Fr and At with measurement, so the known error doesn't cover it.", "The remaining notes are on the crystal's structure and ground state.", "Nearly all the compounds of At and Fr from which the hull is built are copies of like elements' compounds, so a missing competing phase is likelier than usual.", "Spin–orbit coupling, left out unless a result names it, is strong in At. In our r²SCAN tests it raised four astatides' formation energies by 0.2 eV per At atom, lowered KAtF₄'s by as much, and narrowed the astatides' gaps by up to 0.9 eV.", "The gap in r²SCAN+rVV10 is typically 20 to 30% too narrow, by our tests.", "With spin–orbit coupling a gap in r²SCAN+rVV10 is usually too narrow, so it needn't be nearer the real one than the gap without."], "structure": {"cell": {"a": 5.63, "c": 19.291}, "sites": [["Fr", "4e", 0, 0, 0.3742], ["Sn", "2a", 0, 0, 0], ["At", "4e", 0, 0, 0.1682], ["Cl", "4c", 0, 0.5, 0]], "relaxed_in": "r²SCAN+rVV10", "starting_structure": "a guess, made by putting other elements into another crystal's structure, with its cell estimated from like compounds, by learned potentials and a fit to DFT's volumes"}, "values": {"sites": {"Fr": {"Vzz_1e21_V_per_m2": 3.34, "asymmetry": 0.0}, "Sn": {"Vzz_1e21_V_per_m2": -10.5, "asymmetry": 0.0}, "At": {"Vzz_1e21_V_per_m2": 46.1, "asymmetry": 0.0}, "Cl": {"Vzz_1e21_V_per_m2": 10.2, "asymmetry": 0.18, "Vzz_axis": "at right angles to c (towards a neighbouring Sn)", "isotope": "35Cl", "quadrupole_coupling_size_MHz": 20.2, "highest_NQR_line_MHz": 10.2}}}, "ground_state": {"method": "r²SCAN+rVV10", "program": "dft", "energy_above_hull_meV_per_atom": 0, "magnetic_order": "none"}, "notes_on_the_results": {"notes": ["By Löwdin's projections, Cl's p orbital along the axis of Vzz holds 1.69 electrons, and the two across it 1.94 each on average. These counts move charge from anions to cations, so they compare only between sites with like neighbours, and to about 0.03 electron. In our tests such counts followed large changes of a gradient, but not always those of about 10%."]}, "run_times": {"this_property": ["r²SCAN+rVV10 single point with electric field gradients (7 atoms, 147 k-points): 40 s on 4 vCPUs (Intel Xeon).", "r²SCAN+rVV10 single point (7 atoms, 147 k-points): 39 s on 4 vCPUs (Intel Xeon).", "Together these used 5.3 vCPU-minutes."]}}